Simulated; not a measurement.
{"formula": "BaTiGe2O7", "space_group": "C2", "property": "electric field gradients and quadrupole couplings", "method": {"name": "r²SCAN", "program": "dft", "known_error": "In our tests on 74 crystals, 83 quadrupole couplings of various elements lay typically 10% from the measured ones, and within 25% four times in five, though small ones can be far off."}, "notes": ["The gradients are for atoms at rest. Vzz is the tensor's principal value of largest size. A coupling is the size of eQVzz/h, for the isotope's tabulated quadrupole moment Q (Stone, IAEA, INDC(NDS)-0833, 2021). A site's number counts its element's sites in the structure's order.", "The remaining notes are on the crystal's structure and ground state.", "In a wide-gap oxide of Ti, V, Nb, Ta, Mo or W, the gap in r²SCAN is typically 0 to 15% below the measured edge of absorption, by our tests."], "values": {"sites": {"Ba": {"Vzz_1e21_V_per_m2": -18.0, "asymmetry": 0.59, "isotope": "137Ba", "quadrupole_coupling_size_MHz": 103, "highest_NQR_line_MHz": 54.3}, "Ti": {"Vzz_1e21_V_per_m2": -6.69, "asymmetry": 0.26, "Vzz_axis": "towards a neighbouring O", "isotope": "49Ti", "quadrupole_coupling_size_MHz": 40.0, "highest_NQR_line_MHz": 8.51}, "Ge": {"Vzz_1e21_V_per_m2": -9.26, "asymmetry": 0.61, "isotope": "73Ge", "quadrupole_coupling_size_MHz": 43.9, "highest_NQR_line_MHz": 7.09}, "O1": {"Vzz_1e21_V_per_m2": 10.8, "asymmetry": 0.56, "isotope": "17O", "quadrupole_coupling_size_MHz": 6.66, "highest_NQR_line_MHz": 1.9}, "O2": {"Vzz_1e21_V_per_m2": 11.9, "asymmetry": 0.33, "isotope": "17O", "quadrupole_coupling_size_MHz": 7.36, "highest_NQR_line_MHz": 2.16}, "O3": {"Vzz_1e21_V_per_m2": 10.9, "asymmetry": 0.16, "isotope": "17O", "quadrupole_coupling_size_MHz": 6.76, "highest_NQR_line_MHz": 2.02}, "O4": {"Vzz_1e21_V_per_m2": 9.19, "asymmetry": 0.29, "isotope": "17O", "quadrupole_coupling_size_MHz": 5.69, "highest_NQR_line_MHz": 1.68}}}, "structure": {"cell": {"a": 7.192, "b": 8.562, "c": 4.822, "beta": 97.46}, "sites": [["Ba", "2a", 0, 0, 0], ["Ti", "2a", 0, 0.5739, 0], ["Ge", "4c", 0.2195, 0.2576, 0.4371], ["O", "2b", 0, 0.1707, 0.5], ["O", "4c", 0.1369, 0.7589, 0.2498], ["O", "4c", 0.1584, 0.4238, 0.228], ["O", "4c", 0.189, 0.614, 0.7707]], "relaxed_in": "r²SCAN", "starting_structure": "a guess, made by putting other elements into a known structure and scaling its cell"}, "ground_state": {"method": "r²SCAN", "program": "dft", "energy_above_hull_meV_per_atom": 111, "magnetic_order": "none"}, "run_times": {"this_property": ["r²SCAN single point with electric field gradients (11 atoms, 288 k-points): 27 s on 4 vCPUs (AMD EPYC)."]}}